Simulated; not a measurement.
{"formula": "C3H10Br3HgN", "space_group": "P2_1/c", "property": "band gap under pressure", "method": {"name": "r²SCAN+rVV10, from cells of slightly less and more volume with the shape and atoms relaxed, at 0 K", "program": "dft", "known_error": "In our tests of r²SCAN on nine mostly stiff crystals without moments, the gap's dE/d ln V was on average 1.0 eV from the measured one and its dE/dP 7 meV per GPa, though a soft crystal's error per GPa can be many times that."}, "notes": ["Its molecules, chains or layers are only weakly bound to one another, so the modulus, and any slope per GPa, is rough.", "The slopes leave out spin–orbit coupling, which can change them.", "The remaining notes are on the crystal's structure and ground state.", "In a crystal of molecules, the gap in r²SCAN+rVV10 was typically 35 to 45% narrower than by G₀W₀ in our tests."], "caution": "Some of these results are doubtful; see the notes after them.", "structure": {"cell": {"a": 8.563, "b": 14.456, "c": 7.96, "beta": 88.33}, "sites": [["N", "4e", 0.2325, 0.0462, 0.2325], ["H", "4e", 0.0702, 0.1125, 0.396], ["H", "4e", 0.1457, 0.1661, 0.1175], ["H", "4e", 0.1482, 0.0072, 0.1757], ["H", "4e", 0.1468, 0.0057, 0.472], ["H", "4e", 0.2654, 0.1072, 0.4684], ["H", "4e", 0.3056, 0.1122, 0.0075], ["H", "4e", 0.3382, 0.1759, 0.1956], ["H", "4e", 0.3554, 0.5704, 0.8181], ["H", "4e", 0.4075, 0.5331, 0.6105], ["H", "4e", 0.47, 0.0322, 0.2875], ["Hg", "4e", 0.2283, 0.7105, 0.382], ["C", "4e", 0.1738, 0.0696, 0.4052], ["C", "4e", 0.2574, 0.1315, 0.1303], ["C", "4e", 0.3773, 0.5106, 0.7378], ["Br", "4e", 0.0376, 0.676, 0.7382], ["Br", "4e", 0.175, 0.5383, 0.3304], ["Br", "4e", 0.4449, 0.7205, 0.0638]], "relaxed_in": "r²SCAN+rVV10", "starting_structure": "a calculated one from the Materials Project"}, "values": {"gap_slope_with_pressure_meV_per_GPa": -55.2, "gap_slope_with_log_volume_eV": 0.61, "least_direct_gap_slope_with_log_volume_eV": 0.36, "hydrostatic_bulk_modulus_GPa": 11.0}, "ground_state": {"method": "r²SCAN+rVV10", "program": "dft", "energy_above_hull_meV_per_atom": 70, "band_gap_eV": 3.02, "band_gap_with_spin_orbit_eV": 2.97, "magnetic_order": "none"}, "notes_on_the_results": {"notes": ["With 2% less and more volume (steps of 0.02 in ln V), and the shape and atoms relaxed, the pressure changes by +0.24 and −0.20 GPa, which is a bulk modulus of 11.0 GPa. Each 1% of volume changes a by 0.40%, b by 0.26% and c by 0.33%, and the angles too.", "The r²SCAN+rVV10 gap changes by −13 meV when squeezed and by +11 meV when stretched, so dE/d ln V is 0.61 eV and dE/dP is −55.2 meV per GPa.", "The least direct gap changes by −8 meV when squeezed and by +6 meV when stretched, so its dE/d ln V is 0.36 eV and its dE/dP is −32.8 meV per GPa.", "A slope of under 1 eV in the volume is within the method's error, so even its sign is unsure."]}, "run_times": {"this_property": ["r²SCAN+rVV10 relaxation in a fixed cell, 9 runs (72 atoms, 48 k-points): from 35 s (3 steps) to 3.2 min (7 steps) on 16 vCPUs, summing to 15 min.", "r²SCAN+rVV10 single point with band energies, 3 runs (72 atoms, 12 k-points): from 32 s (bands at 21 k-points) to 38 s (bands at 40 k-points) on 16 vCPUs (Intel Xeon), summing to 1.7 min.", "Together these used 4.4 vCPU-hours."]}}